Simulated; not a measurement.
{"step": "PF2* → PF* + F*", "face": "NiAl(110)", "about": "Part of a network of reactions for the thermal atomic layer deposition of NiAl on itself. The slab was cut from the crystal at rev-vdW-DF2's lattice (a = 2.881 Å), and is 6.2 Å thick, with its lowest 50% of atoms held and Al and Ni outermost. In rev-vdW-DF2 it had the lowest surface energy of 8 endings of 5 low-index faces that aren't polar, each in its smallest cell, at chemical potentials midway between those of the film's equilibria with its two neighbouring solids. In rev-vdW-DF2's tests of this slab with Cl, CO and an adatom, a finer k-mesh than the energies' moved an energy of adsorption by up to 0.02 eV (1.2%), a wider cell (where the site was the same) by 0.01 eV (1.1%), and more held layers by 0.04 eV (2.9%), where the percentages are of those energies' mean size.", "method": "Plane-wave PAW DFT in our DFT code. rev-vdW-DF2 made the structures and vibrations, from starts that learned potentials proposed, and r²SCAN+rVV10, optB88-vdW and RPBE are single points on those structures. optB88-vdW is close kin to rev-vdW-DF2, so their agreement shows little, and RPBE has no dispersion, so it binds large fragments too weakly. A star marks what is adsorbed. Each fragment is alone in its cell on a clean face, where a film that grows is crowded and rough. Energies are electronic, with no zero-point energy unless they say so. The slab is Al32Ni32, with its lowest 32 atoms held, in a cell of 0.94 nm² by 22.5 Å, with a dipole correction. Its k-mesh is 2×2 shifted for structures and 3×3 for energies, which are extrapolated from a Gaussian smearing of 0.2 eV. Each energy had a search for lower electronic states. rev-vdW-DF2's also tested for a magnet, and the other methods have spin only where it found one. Wavenumbers are with the slab held still, so by the reduced mass the stretch of a bond to one of its atoms is too low, by up to about half where that atom is much the lighter. Reactants and products are each at their lowest found, and apart, from runs that aren't among those timed here. Atoms count as bonded within 1.22 times the sum of their covalent radii plus 0.1 Å, and hollows of different stacking aren't told apart.", "search": "The learned potential PET-MAD began 18 scans and 40 guesses with the bonds half made, and refined the lowest, which it also tried at 24 other places. Another learned potential climbed from 32 copies of the lowest tops. DFT tried 1 of the lowest paths, and a lower one may exist. Moves between sites and conformers are taken to be faster than the step. One calculator jumped between all these structures, which is the likely cause of any warning on its trajectory's energy.", "known_errors": ["Against 15 barriers of small molecules on Ru, Rh, Ir and NiAl, derived from measurements (three are those of functionals that match molecular beams, one of them RPBE), the mean absolute error was 0.41 eV (46% of the mean size) in rev-vdW-DF2, 0.50 (55%) in r²SCAN+rVV10, 0.35 (39%) in optB88-vdW and 0.16 (18%) in RPBE. On average rev-vdW-DF2 put the 7 from the gas 0.56 eV (77%) too low, the 5 splittings on the surface 0.29 eV (31%) too low and the 3 recombinations 0.28 eV (22%) too high. In rev-vdW-DF2, 29 differences between them of over 0.2 eV (0.87 on average) were 58% off, and 86% had the right sign. So rev-vdW-DF2 missed our pass mark (0.2 eV and 25%, with differences under 50% off and 85% right in sign). RPBE met it. Trends between faces are barely tested. No measured case had a halogen, a precursor or a large ligand, or was on Mo or a silicide.", "A random 162 steps were searched again on PET-MAD alone, about three times as hard and from another seed. In rev-vdW-DF2 its top was over 0.1 eV lower (about 14% of a typical barrier) in 24, and that much higher in 11. Only 10 of the lower ones were converged saddles that lead to the products, and those were at most 0.5 eV lower.", "As a test of the program alone, VASP made r²SCAN+rVV10 single points on the same structures for 1099 steps of smaller fragments without spin. Its barriers differed from our DFT code's by a mean 0.004 eV (0.6% of their mean size), and by at most 0.03."], "outcome": "The top is a saddle that was converged on DFT's forces, with a negative curvature along its mode. DFT relaxations from its two sides gave the structures before and after it. Those could stop at 0.05 eV/Å, so either may be a shelf and no true minimum.", "top_above_the_reactants_eV": {"rev-vdW-DF2": 0.08, "r²SCAN+rVV10": 0.1, "optB88-vdW": 0.08, "RPBE": 0.15, "range": "0.07 eV, 68% of their mean size (0.02 eV without RPBE)"}, "reaction_energy_eV": {"rev-vdW-DF2": -0.78, "r²SCAN+rVV10": -0.71, "optB88-vdW": -0.88, "RPBE": -0.7, "range": "0.18 eV, 23% of their mean size (0.17 eV without RPBE)", "signs": "agree"}, "rates": {"about": "By transition-state theory, at kT/h over the highest in free energy of the top and the two sides, with no tunnelling, diffusion or count of equivalent paths. Where two fragments meet, a constant is per site, and is to be multiplied by both coverages. The adsorbate's atoms vibrate harmonically on a rigid slab, with imaginary modes and those under 50 cm⁻¹ raised to that, which understates the entropy of what is loosely bound.", "°C": [200, 300, 400], "forward": {"rev-vdW-DF2_zero_point_change_to_the_top_eV": -0.01, "rev-vdW-DF2_prefactor_over_the_top_at_300_°C_per_s": "1.7e+12", "log10_rate_constant_per_s": {"rev-vdW-DF2": [11.5, 11.6, 11.7], "r²SCAN+rVV10": [11.3, 11.4, 11.6], "optB88-vdW": [11.5, 11.6, 11.7], "RPBE": [10.8, 11.0, 11.2], "range": [0.7, 0.6, 0.5], "range_without_RPBE": [0.2, 0.2, 0.1]}}, "backward": {"rev-vdW-DF2_zero_point_change_to_the_top_eV": 0.01, "rev-vdW-DF2_prefactor_over_the_top_at_300_°C_per_s": "6.9e+11", "log10_rate_constant_per_s": {"rev-vdW-DF2": [2.6, 4.2, 5.3], "r²SCAN+rVV10": [3.1, 4.6, 5.7], "optB88-vdW": [1.5, 3.3, 4.5], "RPBE": [2.7, 4.3, 5.4], "range": [1.6, 1.3, 1.2], "range_without_RPBE": [1.6, 1.3, 1.2]}}}, "in_rev-vdW-DF2": {"apart": {"PF2*": "P to 2 Al and 2 Ni", "F*": "F to 1 Al", "PF*": "P to 2 Al and 2 Ni"}, "along_the_path": {"before": {"eV_against_the_top_on_the_structures_mesh": -0.08, "parting_P2–F3_Å": 1.62, "bonded": "P to 2 Al and 2 Ni"}, "top": {"eV_against_the_top_on_the_structures_mesh": 0.0, "parting_P2–F3_Å": 1.72, "bonded": "P to 2 Al and 2 Ni; F to 1 Al"}, "after": {"eV_against_the_top_on_the_structures_mesh": -0.66, "parting_P2–F3_Å": 3.04, "bonded": "P to 2 Al and 2 Ni; F to 1 Al"}}, "at_the_top": {"bonds_to_the_slab_Å": {"P2–Ni(s)": [2.14, 2.14], "P2–Al(s)": [2.6, 2.68], "F3–Al(s)": [2.27]}, "own_bonds_Å": {"F1–P2": 1.61, "P2–F3": 1.72}, "bader_charge_e": -0.71, "bader_charges_e": {"F1": -0.79, "P2": 0.91, "F3": -0.83}, "work_function_eV": {"clean": 4.89, "with_it": 5.16}, "d_band_centre_of_the_bonded_atoms_when_clean_eV": -1.53, "largest_move_of_a_slab_atom_Å": 0.15, "wavenumbers_cm-1": "60i 108 142 174 213 313 356 545 777", "structure_Å": "F1 0.00 0.00 2.90; P2 -0.59 0.42 1.47; F3 -1.87 1.32 2.18; Al(s) 1.20 -0.85 -0.07; Al(s) -2.34 1.65 -0.01; Ni(s) -1.40 -0.85 -0.05; Ni(s) 0.33 1.60 -0.05"}}, "run_times": ["a search for a fragment's poses with the learned potential PET-MAD (67 atoms): 566 s on 16 vCPUs (AMD EPYC).", "a search for a step's saddles with the learned potential PET-MAD (67 atoms): 905 s on 16 vCPUs (AMD EPYC).", "rev-vdW-DF2 search for a saddle and its ends in our DFT code, with the learned potential PET-MAD choosing the steps (67 atoms): 309 s on 16 vCPUs (AMD EPYC).", "rev-vdW-DF2 relaxation of a slab in our DFT code (64 atoms): 23 s on 16 vCPUs (AMD EPYC).", "rev-vdW-DF2 single point on a slab in our DFT code, with a search for lower electronic states, 3 runs (64 to 67 atoms): 11 to 188 s each on 16 vCPUs (AMD EPYC).", "r²SCAN+rVV10 single point on a slab in our DFT code, with a search for lower electronic states, 2 runs (64 to 67 atoms): 71 to 105 s each on 16 vCPUs (AMD EPYC).", "optB88-vdW single point on a slab in our DFT code, with a search for lower electronic states, 2 runs (64 to 67 atoms): 18 to 26 s each on 16 vCPUs (AMD EPYC).", "RPBE single point on a slab in our DFT code, with a search for lower electronic states, 2 runs (64 to 67 atoms): 17 to 28 s each on 16 vCPUs (AMD EPYC).", "searches for saddles and their ends with a learned potential, and not DFT (67 atoms): 18 s on one shared H100.", "rev-vdW-DF2 force constants of an adsorbate by finite differences in our DFT code (67 atoms): 184 s on 16 vCPUs (AMD EPYC)."]}